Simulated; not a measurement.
{"material": "amorphous SiO₂/largely crystalline HfO₂ with an oxide layer of 75% Mg and 25% Ba", "family": "dipole layers between amorphous silica and largely crystalline hafnia", "design": {"dopant": "Mg", "codopant": "Ba", "share": 25}, "added_cations_1e14_per_cm2": {"Ba": 1.81, "Mg": 5.44}, "method": "Learned potentials made this structure. NEP89 quenched the two films, and PET-MAD relaxed them, and then, with every mass set to 25 u, melted the middle of the stack at 5000 K, held it at 3200 K for 4.5 ps, cooled it to 1400 K in 9 ps and then to 100 K, and relaxed it. r²SCAN at 500 eV (PAW, Γ point, dipole correction) then relaxed it for up to 12 steps, towards 0.12 eV/Å. Atoms tagged 0 stayed where the potentials put them, and those tagged 2 moved as one body. The undoped stacks' and crystalline oxides' values were calculated beforehand in the DFT code, with the same PAW files. A threshold shift is the vacuum step of a blank, which is the same stack with a layer of HfO₂, less this stack's.", "check_against_measurements": "This method missed its check: for six elements, differences between mean shifts were 0.32 V off, where 0.25 was allowed and predicting no change gives 0.44. That supports a large change's direction, and not its size. The other quantities are unchecked. No measured shift was compared for Ba.", "limits": "There is no silicon channel, gate metal or fixed charge, and the layer was put at the interface by hand. The potentials have no explicit long-range electrostatics. PET-MAD's energies favour large dipoles more than r²SCAN's do, so it probably exaggerates differences between layers. The slab's free faces can set its gap. The melt's height is fixed by an assumed volume for each oxide, which the added thickness mostly repeats.", "note": "This is one small glass. Its step scatters from glass to glass by 0.6 to 1.2 V, depending on the layer, so only the mean of many is a prediction. A state's shares are as the DFT code divides it among the atoms, and another division would give other shares.", "zero_of_the_shifts": "The blank only adds HfO₂ to HfO₂, which should shift nothing, yet its vacuum step lies 0.26 ± 0.05 V from that of the stack with no layer, for an unknown cause. So the zero of these shifts is unsure by about that much, and those from the blank were mostly more negative than the measured ones.", "threshold_shift_of_all_cells_V": {"mean": -0.705, "standard_error": 0.079, "cells": 128, "mean_from_the_stack_with_no_layer": -0.441}, "r2SCAN": {"vacuum_step_hafnia_less_silica_eV": -1.596, "slab_gap_eV": 3.756, "highest_filled_state_shares": {"Si": 0.0, "O": 0.95, "Hf": 0.05, "Mg": 0.0, "Ba": 0.0}, "lowest_empty_state_shares": {"Si": 0.0, "O": 0.43, "Hf": 0.56, "Mg": 0.01, "Ba": 0.0}, "threshold_shift_V": -0.03, "largest_force_left_eV_per_angstrom": 0.066, "dopants": {"Ba": {"effective_coordination_number": 5.46, "oxygen_bond_angstrom": 2.742, "share_of_its_oxygens_on_Si": 0.75, "share_of_its_oxygens_on_Hf": 0.42}, "Mg": {"effective_coordination_number": 4.23, "oxygen_bond_angstrom": 2.044, "share_of_its_oxygens_on_Si": 0.48, "share_of_its_oxygens_on_Hf": 0.63}}, "Si_O_Si_bridges": 42, "oxygens_on_one_Si": 12, "O_O_bonds": 0}, "structure_from_the_learned_potentials": {"cell_angstrom": [10.5, 10.5, 29.0], "elements": "Si Si O O Si O O Si O Si Si Si O O O O Si Si O O O O Si O O O O O Si O Si O O O O O Si O Si O Si O O O O O O O O O Si O Si Si Si Si O Si O O O O O Si Si O O O O O O Si O O O O O O Hf O O O O O Hf O O Hf O Hf O O Hf O O O Hf Hf O Hf Hf O O Hf O O O O Hf Hf O Hf Hf Hf O O O O Hf O O O O O O O Hf O Hf Hf O O Hf O O O O Hf Hf Hf O Hf O O O Mg O Mg O Mg O O Ba Mg O Ba O Mg O Mg", "tags": "1001111011100101110100101010010110101001110001111110100011100001001110101122122121122222211111211212222112122221212111122211111121222121212111221111111111111111", "positions_angstrom": [[4.974, 8.317, 14.901], [10.06, 7.42, 6.527], [2.42, 7.739, 7.666], [3.755, 7.881, 9.873], [0.341, 1.948, 13.708], [0.605, 3.357, 9.777], [6.594, 5.335, 10.543], [6.4, 3.985, 7.074], [3.884, 1.43, 12.949], [2.564, 1.662, 12.058], [7.264, 2.399, 11.615], [7.18, 6.887, 6.221], [9.618, 8.591, 7.579], [2.85, 8.842, 11.916], [2.889, 2.609, 8.59], [0.818, 9.77, 10.442], [0.594, 3.59, 11.389], [7.881, 4.655, 9.782], [6.654, 5.325, 6.131], [0.235, 5.082, 11.858], [2.307, 5.9, 5.87], [6.117, 7.909, 5.49], [5.337, 4.465, 11.183], [0.992, 3.598, 7.064], [4.085, 4.475, 10.185], [8.722, 7.001, 5.661], [8.583, 6.815, 12.24], [6.251, 1.048, 8.638], [8.091, 9.01, 7.944], [5.478, 7.947, 12.019], [3.432, 8.661, 8.516], [2.585, 1.093, 10.578], [9.938, 0.81, 14.447], [0.709, 1.144, 8.511], [8.231, 3.306, 10.631], [4.889, 4.062, 7.643], [9.786, 6.308, 11.292], [2.571, 5.163, 8.344], [4.986, 8.916, 6.115], [0.459, 7.401, 10.99], [1.682, 0.26, 9.513], [0.504, 8.908, 13.07], [0.806, 8.001, 5.623], [0.138, 6.085, 7.288], [6.625, 2.439, 6.493], [4.941, 1.378, 15.273], [7.309, 0.836, 11.083], [5.115, 5.157, 12.586], [10.182, 2.645, 12.371], [9.111, 5.7, 9.905], [4.349, 8.645, 11.189], [2.778, 10.134, 8.509], [1.214, 8.701, 11.654], [1.266, 2.675, 8.399], [3.678, 4.028, 8.71], [6.469, 0.862, 7.013], [1.393, 0.94, 12.909], [3.925, 0.56, 14.35], [5.758, 2.902, 11.22], [7.447, 4.266, 8.273], [7.717, 10.283, 6.957], [4.834, 8.659, 7.722], [3.55, 8.438, 5.429], [6.489, 0.056, 9.906], [1.484, 5.181, 7.118], [7.299, 7.582, 7.707], [1.079, 2.887, 14.772], [7.625, 9.44, 9.451], [7.51, 2.437, 13.162], [5.354, 0.035, 6.088], [5.099, 9.99, 10.513], [2.321, 7.546, 6.051], [9.907, 7.888, 18.977], [4.829, 5.755, 17.804], [3.66, 4.37, 23.52], [6.106, 7.864, 23.568], [2.639, 0.696, 19.983], [6.425, 6.112, 21.756], [7.542, 0.864, 22.036], [10.033, 4.647, 18.855], [3.704, 6.109, 21.56], [10.418, 0.033, 19.209], [3.106, 9.17, 17.742], [8.959, 9.612, 21.559], [7.543, 4.363, 22.042], [8.913, 7.864, 23.516], [3.659, 0.865, 23.511], [2.294, 7.861, 22.037], [6.101, 0.86, 23.561], [5.236, 5.744, 19.771], [7.971, 1.021, 19.882], [1.277, 2.581, 18.376], [8.642, 9.508, 19.475], [3.764, 7.332, 15.241], [8.907, 0.866, 23.512], [4.936, 7.684, 19.502], [1.16, 8.72, 18.275], [10.207, 6.112, 23.145], [7.189, 4.804, 19.841], [2.294, 4.363, 22.042], [4.959, 9.61, 23.139], [6.424, 2.614, 21.753], [1.179, 9.613, 21.758], [4.808, 3.843, 17.062], [9.293, 1.861, 17.434], [6.104, 4.359, 23.571], [8.769, 8.87, 15.279], [8.953, 2.617, 21.559], [4.956, 6.111, 23.147], [2.291, 0.864, 22.04], [3.704, 2.62, 21.561], [8.702, 6.157, 19.205], [7.545, 7.862, 22.041], [3.152, 2.467, 19.349], [1.175, 6.112, 21.75], [7.794, 9.658, 17.632], [5.354, 4.06, 15.255], [4.59, 9.612, 13.998], [9.961, 1.978, 19.177], [8.911, 4.37, 23.517], [3.707, 9.61, 21.555], [1.174, 2.613, 21.75], [6.378, 2.529, 17.476], [7.948, 6.47, 17.413], [5.534, 8.972, 16.368], [4.868, 3.659, 19.382], [9.111, 0.238, 16.23], [5.362, 0.39, 19.027], [10.206, 9.611, 23.146], [1.426, 4.883, 18.219], [0.856, 7.86, 23.567], [0.85, 0.864, 23.569], [4.956, 2.612, 23.146], [2.238, 8.242, 19.971], [0.854, 4.36, 23.568], [7.609, 7.814, 19.988], [3.663, 7.863, 23.51], [3.988, 9.437, 19.513], [10.205, 2.613, 23.144], [7.418, 8.011, 16.321], [2.405, 4.421, 19.867], [5.765, 0.667, 17.022], [6.43, 9.611, 21.748], [8.953, 6.114, 21.559], [3.807, 1.96, 17.504], [6.443, 2.385, 19.46], [7.31, 0.834, 15.66], [6.524, 2.518, 14.763], [2.569, 0.449, 15.194], [1.055, 9.821, 14.686], [6.388, 7.534, 14.527], [1.683, 6.784, 17.649], [3.074, 4.996, 14.083], [6.586, 6.526, 12.618], [2.701, 4.189, 16.784], [8.409, 9.427, 12.777], [2.143, 3.255, 11.942], [3.656, 7.293, 17.219], [0.437, 9.714, 16.619], [2.096, 2.142, 16.351]]}, "structure_after_r2SCAN": {"cell_angstrom": [10.5, 10.5, 29.0], "elements": "Si Si O O Si O O Si O Si Si Si O O O O Si Si O O O O Si O O O O O Si O Si O O O O O Si O Si O Si O O O O O O O O O Si O Si Si Si Si O Si O O O O O Si Si O O O O O O Si O O O O O O Hf O O O O O Hf O O Hf O Hf O O Hf O O O Hf Hf O Hf Hf O O Hf O O O O Hf Hf O Hf Hf Hf O O O O Hf O O O O O O O Hf O Hf Hf O O Hf O O O O Hf Hf Hf O Hf O O O Mg O Mg O Mg O O Ba Mg O Ba O Mg O Mg", "tags": "1001111011100101110100101010010110101001110001111110100011100001001110101122122121122222211111211212222112122221212111122211111121222121212111221111111111111111", "positions_angstrom": [[5.082, 8.297, 14.912], [10.06, 7.42, 6.527], [2.42, 7.739, 7.666], [3.762, 7.879, 9.866], [0.444, 1.934, 13.736], [0.641, 3.352, 9.798], [6.629, 5.32, 10.543], [6.4, 3.985, 7.074], [3.97, 1.399, 12.936], [2.64, 1.647, 12.059], [7.306, 2.391, 11.597], [7.18, 6.887, 6.221], [9.618, 8.591, 7.579], [2.883, 8.86, 11.908], [2.889, 2.609, 8.59], [0.83, 9.769, 10.446], [0.658, 3.578, 11.41], [7.915, 4.648, 9.775], [6.654, 5.325, 6.131], [0.271, 5.067, 11.864], [2.307, 5.9, 5.87], [6.117, 7.909, 5.49], [5.368, 4.451, 11.174], [0.992, 3.598, 7.064], [4.109, 4.464, 10.183], [8.722, 7.001, 5.661], [8.634, 6.807, 12.225], [6.251, 1.048, 8.638], [8.091, 9.01, 7.944], [5.488, 7.904, 11.996], [3.432, 8.661, 8.516], [2.613, 1.079, 10.578], [10.058, 0.787, 14.481], [0.709, 1.144, 8.511], [8.278, 3.294, 10.618], [4.889, 4.062, 7.643], [9.834, 6.292, 11.279], [2.571, 5.163, 8.344], [4.986, 8.916, 6.115], [0.516, 7.382, 10.986], [1.689, 0.264, 9.515], [0.557, 8.888, 13.073], [0.806, 8.001, 5.623], [0.138, 6.085, 7.288], [6.625, 2.439, 6.493], [5.082, 1.326, 15.249], [7.338, 0.829, 11.073], [5.161, 5.13, 12.587], [10.267, 2.634, 12.412], [9.15, 5.688, 9.895], [4.374, 8.635, 11.177], [2.778, 10.134, 8.509], [1.248, 8.695, 11.645], [1.266, 2.675, 8.399], [3.678, 4.028, 8.71], [6.469, 0.862, 7.013], [1.481, 0.926, 12.926], [4.035, 0.533, 14.34], [5.802, 2.892, 11.207], [7.447, 4.266, 8.273], [7.717, 10.283, 6.957], [4.834, 8.659, 7.722], [3.55, 8.438, 5.429], [6.506, 0.055, 9.904], [1.484, 5.181, 7.118], [7.299, 7.582, 7.707], [1.196, 2.869, 14.796], [7.633, 9.438, 9.448], [7.588, 2.43, 13.138], [5.354, 0.035, 6.088], [5.123, 9.983, 10.519], [2.321, 7.546, 6.051], [10.062, 7.852, 18.991], [4.997, 5.733, 17.827], [3.847, 4.332, 23.536], [6.292, 7.827, 23.584], [2.806, 0.659, 19.997], [6.612, 6.075, 21.772], [7.729, 0.827, 22.052], [10.198, 4.617, 18.867], [3.891, 6.072, 21.576], [10.586, -0.016, 19.211], [3.263, 9.154, 17.758], [9.146, 9.574, 21.575], [7.729, 4.326, 22.058], [9.1, 7.827, 23.533], [3.846, 0.828, 23.527], [2.48, 7.824, 22.054], [6.287, 0.822, 23.577], [5.404, 5.709, 19.794], [8.151, 0.985, 19.891], [1.44, 2.544, 18.407], [8.801, 9.456, 19.485], [3.884, 7.304, 15.269], [9.093, 0.829, 23.528], [5.086, 7.648, 19.53], [1.315, 8.688, 18.294], [10.394, 6.074, 23.161], [7.366, 4.784, 19.853], [2.48, 4.326, 22.058], [5.145, 9.572, 23.156], [6.611, 2.577, 21.77], [1.366, 9.575, 21.774], [4.958, 3.831, 17.075], [9.464, 1.81, 17.444], [6.291, 4.322, 23.588], [8.886, 8.825, 15.276], [9.139, 2.58, 21.576], [5.142, 6.073, 23.164], [2.477, 0.827, 22.056], [3.89, 2.583, 21.577], [8.869, 6.121, 19.193], [7.732, 7.824, 22.058], [3.322, 2.423, 19.354], [1.361, 6.074, 21.767], [7.941, 9.595, 17.643], [5.484, 4.035, 15.271], [4.674, 9.572, 13.995], [10.121, 1.926, 19.186], [9.098, 4.332, 23.534], [3.893, 9.572, 21.571], [1.36, 2.575, 21.766], [6.523, 2.501, 17.469], [8.109, 6.451, 17.415], [5.662, 8.958, 16.365], [5.04, 3.626, 19.399], [9.251, 0.185, 16.254], [5.522, 0.375, 19.04], [10.392, 9.574, 23.163], [1.586, 4.837, 18.236], [1.042, 7.822, 23.584], [1.036, 0.827, 23.585], [5.142, 2.575, 23.163], [2.399, 8.226, 19.987], [1.04, 4.323, 23.584], [7.776, 7.772, 20.006], [3.849, 7.826, 23.526], [4.153, 9.408, 19.524], [10.391, 2.575, 23.161], [7.543, 7.972, 16.314], [2.582, 4.391, 19.877], [5.894, 0.646, 17.015], [6.616, 9.573, 21.764], [9.139, 6.077, 21.575], [3.965, 1.928, 17.502], [6.608, 2.333, 19.45], [7.455, 0.8, 15.672], [6.653, 2.492, 14.766], [2.684, 0.434, 15.196], [1.17, 9.792, 14.679], [6.489, 7.517, 14.517], [1.85, 6.74, 17.694], [3.152, 4.976, 14.112], [6.638, 6.507, 12.588], [2.859, 4.154, 16.797], [8.462, 9.434, 12.801], [2.215, 3.243, 11.952], [3.808, 7.265, 17.248], [0.57, 9.649, 16.62], [2.239, 2.11, 16.362]]}, "run_times": ["melt and quench of 2 cells with the learned potential PET-MAD, 64 runs (160 atoms): 1,922 to 4,741 s each on 4 vCPUs (AMD EPYC, Intel Xeon).", "r²SCAN relaxation, 128 runs (160 atoms): 96 to 1,049 s each on 16 vCPUs (AMD EPYC, Intel Xeon).", "HSE06 single point, 4 runs (160 atoms): 416 to 700 s each on 16 vCPUs (AMD EPYC, Intel Xeon)."]}